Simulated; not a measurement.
{"formula": "CaLaCrSnO6", "space_group": "Pc", "property": "piezoelectric response", "method": {"name": "r²SCAN+U (U = 1 eV on Cr), from the Berry phases and stresses of strained cells, the Born charges and the vibrations at Γ, at 0 K, with those charges from Berry phases, and with the electronic permittivity in HSE06, in its magnetic order", "program": "dft", "known_error": "In our tests of r²SCAN on three crystals like wurtzite, d₃₃ was 2 to 20% from the measured one, and a soft crystal's coefficients, or those whose electrons' and atoms' parts largely cancel, can be much further off; none of those tests was on a magnet."}, "notes": ["Perturbation theory here doesn't take r²SCAN with spin, so the electronic permittivity, on which k² and g rest in part, is HSE06's. In our tests HSE06's electronic permittivity was 5% below the measured one in MnO, and 7 to 25% below PBEsol+U's in four oxides.", "The coefficients are the independent ones of one domain, in Voigt's notation, with x along a and y in the plane of a and b. e is for a held strain, and d for a free crystal. Both change sign in the inverted crystal.", "The values leave out spin–orbit coupling.", "The remaining notes are on the crystal's structure and ground state.", "In our tests on oxides, the gap in r²SCAN with a U missed measured ones by 0.5 eV on average, and was about as often too wide as too narrow.", "r²SCAN+U can choose the wrong magnetic order, or give one to a crystal that really has none."], "structure": {"cell": {"a": 5.531, "b": 5.615, "c": 9.597, "beta": 124.97}, "sites": [["Ca", "2a", 0, 0.2024, 0], ["La", "2a", 0.4782, 0.287, 0.4991], ["Cr", "2a", 0.2375, 0.2501, 0.7501], ["Sn", "2a", 0.7362, 0.2501, 0.2484], ["O", "2a", 0.0748, 0.035, 0.294], ["O", "2a", 0.3906, 0.4597, 0.2013], ["O", "2a", 0.4785, 0.0417, 0.7052], ["O", "2a", 0.5758, 0.2722, 0.9956], ["O", "2a", 0.909, 0.2225, 0.5031], ["O", "2a", 0.9938, 0.4536, 0.7973]], "relaxed_in": "r²SCAN+U (U = 1 eV on Cr)", "starting_structure": "a calculated one from the Alexandria database"}, "values": {"largest_longitudinal_e_C_per_m2": 0.12, "largest_longitudinal_d_pC_per_N": 1.0, "largest_shear_d_pC_per_N": 1.5, "size_of_hydrostatic_d_pC_per_N": 0.4, "largest_longitudinal_g_mV_m_per_N": 6.7, "largest_thickness_coupling_k2_percent": 0.0, "largest_shear_thickness_coupling_k2_percent": 0.1, "largest_clamped_film_e31f_C_per_m2": 0.2, "largest_harvesting_figure_GPa": 0.26, "e_C_per_m2": {"e11": 0.12, "e12": -0.14, "e13": -0.15, "e15": 0.0, "e24": 0.02, "e26": -0.05, "e31": 0.05, "e32": 0.01, "e33": 0.02, "e35": 0.11}, "d_pC_per_N": {"d11": 1.0, "d12": -0.7, "d13": -0.6, "d15": 0.0, "d24": 0.2, "d26": -0.6, "d31": 0.2, "d32": -0.1, "d33": 0.0, "d35": 1.3}, "elastic_constants_GPa": {"C11": 293, "C12": 133, "C13": 122, "C22": 279, "C23": 109, "C33": 301, "C44": 98.3, "C55": 85.7, "C66": 92.3, "C15": -1.1, "C25": 0.5, "C35": 1.0, "C46": 1.4}}, "ground_state": {"method": "r²SCAN+U", "program": "dft", "energy_above_hull_meV_per_atom": 33, "magnetic_order": "ferromagnetic"}, "notes_on_the_results": {"notes": ["The longitudinal e is largest in size along (x, y, z) = (0.98, 0.00, 0.17), at +0.12 C/m². Of that, −0.11 comes from the electrons with the atoms held, and +0.23 from the atoms' shifts, to which the vibration at 168 cm⁻¹ (34% La, 28% O, 19% Ca and 13% Sn, by kinetic energy) gives +0.43.", "A plate's most nearly longitudinal thickness vibration has a coupling k² of under 0.1%, however the plate is cut. A shear thickness vibration's k² is up to 0.1%, with the normal along (x, y, z) = (0.84, 0.55, 0.00). Its motion is along (x, y, z) = (−0.56, 0.83, −0.08), with an e of 0.11 C/m² in size and a stiffness at zero field of 78.7 GPa. The static permittivity along that normal is 17.1.", "In a film that its substrate holds in the plane, the transverse coefficient e₃₁,f, which is the charge on its faces for a stretch in the plane, is up to 0.20 C/m² in size, with the film's normal along a. With that normal, e₃₁,f is −0.20 C/m² for a stretch along (x, y, z) = (0.00, 0.00, 1.00), against −0.19 for one across that. Of the −0.20, +0.12 comes from the electrons with the atoms held, and −0.32 from the atoms' shifts, to which the vibration at 168 cm⁻¹ (34% La, 28% O, 19% Ca and 13% Sn, by kinetic energy) gives −0.30. The harvesting figure e₃₁,f²/ε is up to 0.26 GPa, with the normal along (x, y, z) = (−1.00, 0.00, 0.04), where the film's relative permittivity is 17.1.", "In size, the largest longitudinal d is 1.0 pC/N, along (x, y, z) = (1.00, 0.00, 0.10). The largest voltage coefficient g of a plate with electrodes on its faces, which is d over the free crystal's permittivity, both along its normal, is 6.7 mV m/N, along (x, y, z) = (1.00, 0.00, 0.08). The largest shear coefficient of any cut is 1.5 pC/N in size, with the field along (x, y, z) = (0.84, 0.54, 0.00), and the shear in a plane that contains the field. The hydrostatic coefficient, which is the polarisation that an equal pressure on all sides gives, is 0.4 pC/N in size.", "For comparison, the crystal was relaxed again and calculated wholly in PBEsol, with a U of 2.8 eV on Cr. Its volume there is 0.9% smaller. Its gap on the k-mesh is then 2.11 eV. That gives a largest longitudinal e of 0.15 C/m² and d of 1.3 pC/N. That relaxation, and any run in PBEsol with phonons or Berry phases, count in this record's times, but not in its values.", "The remaining notes are on the crystal's structure and ground state.", "The gap depends on the magnetic order: on the k-points of the final runs in r²SCAN+U, an order with opposed spins at +1.3 meV per Cr has a gap about 0.3 eV wider than the given order's."]}, "run_times": {"this_property": ["r²SCAN+U finite-difference Γ-point phonons with their ground state (20 atoms, 75 k-points, spin-polarised): 13 min on 16 vCPUs (AMD EPYC).", "r²SCAN+U single point with Berry-phase polarisation, 70 runs (20 atoms, spin-polarised): from 24 s (100 k-points) to 45 s (120 k-points) on 16 vCPUs (AMD EPYC), summing to 41 min.", "HSE06 single point (20 atoms, 24 k-points, spin-polarised): 57 s on 16 vCPUs (AMD EPYC).", "HSE06 DFPT permittivity and Born charges with their ground state (20 atoms, 24 k-points, further k-points of its own for the field's response, spin-polarised): 4.8 min on 32 vCPUs (AMD EPYC).", "PBEsol+U single point (20 atoms, 36 k-points, spin-polarised): 22 s on 4 vCPUs (AMD EPYC).", "PBEsol+U single point (20 atoms, 150 k-points, spin-polarised): 24 s on 16 vCPUs (AMD EPYC).", "PBEsol+U relaxation (20 atoms, 36 k-points, spin-polarised, 5 steps): 15 s on 16 vCPUs (AMD EPYC).", "PBEsol+U single point with band energies, 2 runs (20 atoms, 150 k-points, spin-polarised): 23 s (bands at 10 k-points) and 42 s (bands at 93 k-points) on 16 vCPUs (AMD EPYC).", "PBEsol+U DFPT Γ-point phonons, permittivity and Born charges with their ground state (20 atoms, 75 k-points, further k-points of its own for the field's response, spin-polarised): 3.0 min on 16 vCPUs (AMD EPYC).", "PBEsol+U single point with Berry-phase polarisation, 9 runs (20 atoms, 100 k-points, spin-polarised): 16 to 32 s each on 16 vCPUs (AMD EPYC), summing to 3.5 min.", "Together these used 19 vCPU-hours."]}}